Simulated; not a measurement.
{"formula": "BiAsSe3", "space_group": "P2_1/m", "property": "band gap", "method": {"name": "HSE06, without phonons or spin–orbit coupling, but for the values that name the coupling", "program": "dft", "known_error": "In our tests on 56 compounds of Tl, Pb or Bi, HSE06 without spin–orbit coupling missed the measured gap by 0.5 eV on average, and was usually too wide."}, "notes": ["HSE06's band edges were sought on its k-mesh, at points where the ground state's bands lie at or near their edges, and where its own levels pointed to a narrower gap. So a place that symmetry doesn't fix is usually taken from those bands, and is only rough.", "The change that spin–orbit coupling makes to the gap is from HSE06 made self-consistent with it.", "In our tests on 16 gaps under 4 eV, HSE06 with the coupling was 0.2 eV narrower than measured on average, and it can be 1 eV narrower in an ionic crystal.", "Coordinates of k are in the reciprocal axes of the conventional cell."], "structure": {"cell": {"a": 7.271, "b": 4.131, "c": 10.79, "beta": 108.06}, "sites": [["Bi", "2e", 0.2299, 0.25, 0.4986], ["As", "2e", 0.6315, 0.25, 0.14], ["Se", "2e", 0.0034, 0.25, 0.666], ["Se", "2e", 0.3005, 0.25, 0.0021], ["Se", "2e", 0.5091, 0.25, 0.3353]], "relaxed_in": "r²SCAN+rVV10", "starting_structure": "a calculated one from the Alexandria database"}, "values": {"band_gap_eV": 0.85, "gap_type": "indirect", "valence_top_at": "near k = (0.48, 0.19, 0.01)", "conduction_bottom_at": "zone-boundary point k = (0.5, 0, −0.5)", "least_direct_gap_eV": 1.19, "least_direct_gap_at": "zone-boundary point k = (0.5, 0, −0.5)", "band_gap_with_spin_orbit_eV": 0.66, "least_direct_gap_with_spin_orbit_eV": 1.0}, "ground_state": {"method": "r²SCAN+rVV10", "program": "dft", "energy_above_hull_meV_per_atom": 133, "band_gap_eV": 0.58, "band_gap_with_spin_orbit_eV": 0.43, "magnetic_order": "none"}, "notes_on_the_results": {"notes": ["The coupling changes the ground state's gap, and its direct gaps on average, by so little that the bands are taken not to be inverted by it."]}, "run_times": {"this_property": ["HSE06 single point with band energies, 3 runs (10 atoms): from 23 s (12 k-points, bands at 7 k-points) to 35 s (48 k-points, bands at 6 k-points) on 16 vCPUs (AMD EPYC), summing to 89 s.", "HSE06+SOC single point with band energies (10 atoms, 30 k-points, bands at 3 k-points): 3.4 min on 32 vCPUs (AMD EPYC).", "Together these used 2.2 vCPU-hours."]}}